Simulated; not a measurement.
{"formula": "Tl2Cr2AsS6", "space_group": "C2/m", "property": "magnetic ordering temperature, exchange couplings and magnons", "method": {"name": "r²SCAN fit to collinear orders' energies, with a classical Monte Carlo", "program": "The DFT code and UppASD 6.0.2", "known_error": "On insulators in our tests, it came within a quarter of the measured ordering temperature for 8 of 17, and was mostly too high."}, "notes": ["These values belong to the calculated collinear order, which may well not be the real one, and another order would have others.", "The couplings are from the energies of collinear orders, with the relaxed crystal held. 14 runs were made, in cells of up to 22 atoms. The k-meshes have 40 to 84 points.", "The Curie–Weiss temperature is much rougher than an ordering temperature, and can have the wrong sign where couplings compete.", "A coupling's neighbours are the number of such pairs that an atom of its first site has, on average.", "With the same couplings, quantum spins S would have mean-field and Curie–Weiss temperatures (S + 1)/S times as large as these classical ones.", "For Cr, Mn, Fe and Ni, r²SCAN's couplings are about 1.2 to 2.2 times too strong (judging by Alaei et al., arXiv:2504.15764). Classical spins order too low, which partly hides that in the temperature.", "The values leave out spin–orbit coupling.", "The remaining notes are on the crystal's structure and ground state.", "r²SCAN can choose the wrong magnetic order, or give one to a crystal that really has none."], "caution": "Some of these results are doubtful; see the notes after them.", "structure": {"cell": {"a": 6.168, "b": 10.675, "c": 7.711, "beta": 105.09}, "sites": [["Tl", "4g", 0, 0.165, 0], ["Cr", "4h", 0, 0.3324, 0.5], ["As", "2c", 0, 0, 0.5], ["S", "4i", 0.2861, 0, 0.3258], ["S", "8j", 0.2279, 0.1696, 0.6745]], "relaxed_in": "r²SCAN", "starting_structure": "a calculated one from the Alexandria database"}, "values": {"neel_temperature_K": 573, "mean_field_temperature_K": 1080, "curie_weiss_temperature_K": 1070, "model_keeps_the_order": true, "magnon_bandwidth_meV": 343, "mean_spins_with_what_they_induce_μB": {"Cr": 2.5}, "chief_couplings": [{"pair": "Cr–Cr", "distance_Å": 3.55, "neighbours": 2, "spins": "parallel", "J_meV": 46.2}, {"pair": "Cr–Cr", "distance_Å": 3.58, "neighbours": 1, "spins": "parallel", "J_meV": 43.3}, {"pair": "Cr–Cr", "distance_Å": 6.17, "neighbours": 4, "spins": "parallel", "J_meV": 12.0}, {"pair": "Cr–Cr", "distance_Å": 6.17, "neighbours": 2, "spins": "parallel", "J_meV": 10.1}, {"pair": "Cr–Cr", "distance_Å": 7.1, "neighbours": 1, "spins": "parallel", "J_meV": 73.9}, {"pair": "Cr–Cr", "distance_Å": 7.71, "neighbours": 2, "spins": "opposed", "J_meV": -0.6}]}, "ground_state": {"method": "r²SCAN", "program": "dft", "energy_above_hull_meV_per_atom": 22, "magnetic_order": "antiferromagnetic", "kind_of_order_is_decided_in_this_method": false}, "notes_on_the_results": {"notes": ["They are fitted to E = −Σ J e·e over pairs of unit vectors, so a positive J favours parallel spins. There are 6 couplings, out to 7.7 Å, which take in those of longer bonds. The fit has no separate term for one bond within that reach, at 7.13 Å, so its coupling is either missing or taken in by others. The fit misses the energies by 0.27 meV per spin, where those energies span 210 meV per spin.", "All of one atom's couplings add up to: Cr +279 meV. In such a sum each counts as positive where it favours this order. In the model, parallel spins lie 1.2 meV per spin above this order, with the structure held.", "In the model this order is stable against every small turn, so no spiral, canting or other order lies lower.", "In one direction its order has next to no stiffness, since its layers or chains are hardly coupled or since couplings cancel, and a lone layer or chain of such spins never quite orders. So the Monte Carlo's figure is only an estimate: the temperature at which the order spreads across the finite sample that was simulated, or across one of its layers. Whether and where the real crystal orders would depend on its anisotropy and on quantum fluctuations, which are left out.", "The magnons are from linear spin-wave theory without anisotropy, and a softer mode lies below the long waves, so no speed is given for them.", "The remaining notes are on the crystal's structure and ground state.", "The magnetic order is undecided, since the lowest states are too close to rank with confidence.", "The gap depends on the order: in r²SCAN and on the same k-points, another state, with a net moment of 5.0 μB per formula unit, has a gap that is 0.21 eV narrower.", "Without a U, the gap in r²SCAN of a compound with moments on an open d shell can be several times too narrow."]}, "run_times": {"this_property": ["r²SCAN single point, 12 runs (22 atoms, spin-polarised): from 11 s (45 k-points) to 35 s (48 k-points) on 16 vCPUs (Intel Xeon), summing to 4.0 min.", "r²SCAN single point, 2 runs (11 atoms, 84 k-points, spin-polarised): 23 to 36 s each on 4 vCPUs (Intel Xeon).", "UppASD, classical Heisenberg Monte Carlo temperature scan with the model's ground state and spin waves (4 spins and 24 couplings per cell, supercells of some thousands of spins): 63 s on 16 vCPUs (AMD EPYC).", "Together these used 84 vCPU-minutes."]}}